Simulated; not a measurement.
{"formula": "CsYbGaS3", "space_group": "Cmcm", "property": "magnetic ground state among collinear orders", "method": {"name": "r²SCAN+rVV10", "program": "dft", "known_error": "On compounds of Ce, Yb and the actinides in our tests, it told rightly whether a magnet has a net moment or is an antiferromagnet in 29 of 41, and gave moments to 30 of 43 that have no magnetic order. Its competing phases and elements may have used any of our builds. Put on one zero, their energies agreed within 0.13 meV per atom in nine of ten, but about one magnetic run in fifty ended in another state."}, "notes": ["The moments are spins alone, and a site's is that within a sphere whose radius is about 0.4 of its atom's shortest bond.", "The values with spin–orbit coupling rest on a further run, with no atom moved and the spins started along c. All the others leave it out.", "r²SCAN binds trivalent Yb too weakly, by about 0.6 eV for each Yb atom beyond its usual error, and divalent YbCl₂ by 0.4, in our tests against measurement."], "caution": "Some of these results are doubtful; see the notes after them.", "structure": {"cell": {"a": 4.027, "b": 15.313, "c": 10.621}, "sites": [["Cs", "4c", 0, 0.2632, 0.25], ["Yb", "4a", 0, 0, 0], ["Ga", "4c", 0, 0.5407, 0.25], ["S", "4c", 0, 0.9523, 0.25], ["S", "8f", 0, 0.3831, 0.569]], "relaxed_in": "r²SCAN+rVV10", "starting_structure": "a calculated one from the Open Quantum Materials Database"}, "values": {"magnetic_order": "ferromagnetic", "kind_of_order_is_decided_in_this_method": false, "net_moment_μB_per_formula_unit": 0.15, "magnetisation_T": 0.011, "site_moments_μB": {"Yb": 0.16}, "spin_polarisation_at_fermi_level_percent": -78, "with_spin_orbit": {"net_spin_moment_μB_per_formula_unit": 0.11}, "without_it_on_the_same_k_points": {"net_spin_moment_μB_per_formula_unit": 0.14}, "list_of_orders": [{"order": "spins opposed in none of the Yb–Yb pairs at 4.03 Å, half at 5.31 Å and none at 7.92 Å", "energy_meV_per_magnetic_atom": -0.1}, {"order": "spins opposed in none of the Yb–Yb pairs at 4.03 Å, all at 5.31 Å and all at 7.92 Å", "energy_meV_per_magnetic_atom": -0.1}, {"order": "parallel spins", "energy_meV_per_magnetic_atom": 0}, {"order": "spins opposed in none of the Yb–Yb pairs at 4.03 Å, half at 5.31 Å and all at 7.92 Å", "energy_meV_per_magnetic_atom": 0.0}]}, "ground_state": {"method": "r²SCAN+rVV10", "program": "dft", "energy_above_hull_meV_per_atom": 72}, "notes_on_the_results": {"notes": ["By their coarse meshes of k-points, the list's energies can be several meV off.", "The polarisation is averaged over about 0.1 eV, and is negative since it favours the minority spin.", "The magnetic order is undecided, since the lowest states are too close to rank with confidence. The values are for one of them. The pairs that S bridges at over 140° are Yb–S–Yb at 5.31 Å (149°). DFT often gives a metal weak moments that the real one lacks, so this one's may not be real.", "No state is clearly lower than this one, of those found from ten collinear starts. The list's distances and energies, per Yb, are from rougher runs with fewer k-points, on the structure relaxed from parallel spins. With the full k-points, and relaxed only where that promised a gain, the best other state lies 0.1 meV per Yb lower. That is so slight that parallel spins are shown by convention. The list leaves out further states, from +5.9 up. One rougher run, whose opposed spins are slight within the atomic spheres, ended 0.1 meV per Yb above parallel spins, and isn't counted among the other states.", "r²SCAN puts ytterbium's filled 4f states too high, which often closes a gap, and then makes its magnetic order and spin polarisation unreliable. In that functional the crystal's electrons nearly fill whole bands, so the real one may well be a semiconductor.", "Spin–orbit coupling takes the ground state's density of states at the Fermi level from 0.55 to 1.43 per eV per atom. So large a change may come from a sharp peak, and is then unreliable.", "Its moment on Yb probably comes from its 4f states lying too high, since divalent Yb has none."]}}